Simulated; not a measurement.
{"formula": "CeVO4", "space_group": "I4_1/amd", "property": "relaxed structure and ground state", "method": {"name": "revPBE+D3", "program": "dft", "in_general": "The crystal is relaxed with density functional theory in a plane-wave PAW code, using revPBE+D3, with spin. That is revPBE, a GGA functional, with the D3(BJ) correction for dispersion forces. DFT starts from a learned potential's guess (PET-MAD or PET-OMat) where that lies near the starting structure, and from the starting structure too where the guess goes far. A few collinear magnetic orders are tried wherever a moment survives, and the relaxation keeps the starting symmetry unless such an order lowers it. All this is at 0 K, for perfectly ordered crystals, without zero-point energy, spin–orbit coupling or a Hubbard U.", "caveats": ["The ground state's runs didn't search the filling of the open d or f shell, so a state of lower energy, perhaps with a gap, may have been missed."]}, "notes": ["Ce's 4f electrons are in the valence. Functionals often place such levels poorly, and we haven't tested revPBE+D3 on them."], "values": {"volume_Å3_per_atom": 14.4, "density_g_per_cm3": 4.9, "formation_energy_eV_per_atom": -2.836, "band_gap_eV": 0.0, "magnetic_order": "ferromagnetic", "net_spin_moment_μB_per_formula_unit": 1.0, "largest_atomic_spin_moment_μB": 0.72}, "structure": {"origin_choice": 2, "cell": {"a": 7.313, "c": 6.464}, "sites": [["Ce", "4a", 0, 0.75, 0.125], ["V", "4b", 0, 0.25, 0.375], ["O", "16h", 0, 0.0672, 0.2046]], "relaxed_in": "revPBE+D3", "starting_structure": "a measured one from the Crystallography Open Database", "before_relaxation": {"space_group": "I4_1/amd", "origin_choice": 2, "cell": {"a": 7.383, "c": 6.485}, "sites": [["Ce", "4a", 0, 0.75, 0.125], ["V", "4b", 0, 0.25, 0.375], ["O", "16h", 0, 0.0717, 0.2066]]}}, "measured": ["Measured at an unlisted temperature: a = 7.383 Å and c = 6.485 Å (Zeitschrift für Naturforschung B 45, 598, 1990; COD 7223689). The relaxed volume is 2.2% smaller. In the measured cell, the relaxed fractional coordinates put every atom within 0.04 Å of its measured place."], "notes_on_the_results": {"notes": ["Relaxed CeVO₄: space group I4_1/amd, 12 atoms in the primitive cell, 14.40 Å³ per atom, 4.90 g/cm³", "Neighbours: Ce has 8 O (4 at 2.38 and 4 at 2.51 Å) [distorted CeO₈ triangular dodecahedron]. V has 4 O at 1.73 Å [VO₄ tetrahedron, angles 101 to 114°]. O has 1 V at 1.73 Å and 2 Ce at 2.38 and 2.51 Å. The shortest Ce–V distance is 3.23 Å, Ce–Ce 4.00 Å and V–V 4.00 Å.", "Formation energy: −2.836 eV per atom, from fcc Ce (space group Fm-3m), bcc V (space group Im-3m) and O₂ molecules.", "Magnetism: ferromagnetic, with a net moment of 1.00 μB per formula unit (μ₀M = 0.135 T). The moments within atomic spheres, whose radii are about 0.4 of each atom's shortest bond and so grow with it, are Ce 0.72, V 0.17 μB.", "This is the lowest state found from 17 collinear starts. On the structure relaxed from parallel spins, rougher runs with fewer k-points give the states these energies in meV per Ce, by the share of Ce–Ce pairs that are opposed: parallel, 0; 1/4 at 4.00 Å and half at 6.10 Å (no moment on V), +24; half at 4.00 Å and half at 6.10 Å (0.1 μB on V), +28; half at 4.00 Å and all at 6.10 Å (0.1 μB on V), +33. With each relaxed and with the full k-points, the best other state lies 22 meV per Ce higher. The list leaves out further states, from +37 up.", "The V ions lie on a symmetry axis with their d level partly filled. Uniform strains that split it led to no clearly lower state, but no run started from a Jahn–Teller distortion that alternates from ion to ion. So revPBE+D3 could have missed a gap that needs such a distortion, or an order of the orbitals or charges.", "Band gap (revPBE+D3): none, so it is a metal. The density of states at the Fermi level, averaged over about 0.1 eV, is 0.90 per eV per atom. Its spin polarisation is 100%, in favour of the majority spin. It is a half-metal: the minority spin has a gap of 3.26 eV, with the Fermi level 3.12 eV above the gap's lower edge."]}, "run_times": {"this_calculation": ["revPBE+D3 single point, 20 runs: from 2 s (12 atoms, 5×5×5 k-mesh, light settings) to 84 s (12 atoms, 8×8×8 k-mesh, spin-polarised) on 4 vCPUs (AMD EPYC), summing to 9.9 min.", "revPBE+D3 single point, 5 runs (24 atoms, spin-polarised): from 17 s (64 k-points, light settings) to 93 s (256 k-points) on 16 vCPUs (AMD EPYC), summing to 3.3 min.", "revPBE+D3 relaxation, 4 runs (spin-polarised): from 31 s (12 atoms, 6×6×6 k-mesh, 6 steps) to 3.5 min (24 atoms, 108 k-points, 5 steps) on 16 vCPUs, summing to 5.1 min.", "revPBE+D3 single point with band energies (12 atoms, 8×8×8 k-mesh, bands at 146 k-points, spin-polarised): 13 s on 16 vCPUs (AMD EPYC).", "revPBE+D3 single point with band energies (12 atoms, 8×8×8 k-mesh, bands at 27 k-points, spin-polarised): 36 s on 4 vCPUs (AMD EPYC).", "s-dftd3, D3 dispersion energies at several volumes (12 atoms): 2 s on 4 vCPUs (AMD EPYC).", "Together these used 3.0 vCPU-hours."]}}